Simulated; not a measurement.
{"formula": "C5H4N2O2", "space_group": "Pnma", "property": "band gap", "method": {"name": "HSE06, without phonons or spin–orbit coupling, but for the values that name the coupling", "program": "dft", "known_error": ""}, "notes": ["HSE06's band edges were sought on its k-mesh, at points where the ground state's bands lie at or near their edges, and where its own levels pointed to a narrower gap. So a place that symmetry doesn't fix is usually taken from those bands, and is only rough.", "Coordinates of k are in the reciprocal axes of the conventional cell."], "structure": {"cell": {"a": 11.278, "b": 6.087, "c": 7.264}, "sites": [["C", "4c", 0.0343, 0.25, 0.1467], ["C", "4c", 0.2304, 0.25, 0.6796], ["C", "4c", 0.3127, 0.25, 0.3921], ["C", "4c", 0.3439, 0.25, 0.756], ["C", "4c", 0.4251, 0.25, 0.4703], ["H", "4c", 0.091, 0.25, 0.3963], ["H", "4c", 0.1514, 0.25, 0.765], ["H", "4c", 0.2986, 0.25, 0.2447], ["H", "4c", 0.3558, 0.25, 0.9043], ["O", "4c", 0.0114, 0.25, 0.3243], ["O", "4c", 0.1335, 0.25, 0.0798], ["N", "4c", 0.2159, 0.25, 0.4974], ["N", "4c", 0.4409, 0.25, 0.6524]], "relaxed_in": "r²SCAN+rVV10", "starting_structure": "a measured one from the Crystallography Open Database"}, "values": {"band_gap_eV": 3.94, "gap_type": "indirect", "valence_top_at": "Γ", "conduction_bottom_at": "zone-boundary point k = (0, 0, 0.5)", "least_direct_gap_eV": 4.02, "least_direct_gap_at": "near k = (0, 0, 0.35)", "band_gap_with_spin_orbit_eV": 3.94}, "ground_state": {"method": "r²SCAN+rVV10", "program": "dft", "energy_above_hull_meV_per_atom": 244, "band_gap_eV": 2.72, "magnetic_order": "none"}, "notes_on_the_results": {"notes": ["Spin–orbit coupling doesn't change the gap in r²SCAN on this structure, and so is taken not to change HSE06's.", "The remaining notes are on the crystal's structure and ground state.", "Its volume ends 5% smaller than in the measured structure from which it began. The calculation leaves out thermal and zero-point expansion.", "Another structure of this formula, a measured one (COD 2237770) in space group P2_1/m, made of separate C₅H₄O₂N₂ molecules whose atoms are bonded differently, lies 15 meV per atom below the crystal."]}, "run_times": {"this_property": ["HSE06 single point with band energies (52 atoms, 16 k-points, bands at 5 k-points): 28 s on 16 vCPUs (Intel Xeon).", "r²SCAN single point (52 atoms, 16 k-points): 21 s on 4 vCPUs (Intel Xeon).", "r²SCAN single point (52 atoms, 90 k-points): 15 s on 16 vCPUs (Intel Xeon).", "r²SCAN single point with band energies, 3 runs (52 atoms, 16 k-points): from 10 s (bands at 12 k-points) to 27 s (bands at 59 k-points) on 16 vCPUs (Intel Xeon), summing to 48 s.", "r²SCAN+SOC single point with band energies (52 atoms, 16 k-points, with a search for the band edges over many further k-points): 33 s on 16 vCPUs (Intel Xeon).", "Together these used 34 vCPU-minutes.", "Of these, the runs added for a study of the band edges with spin–orbit coupling (methods run: r²SCAN, r²SCAN+SOC) used 27 vCPU-minutes.", "A calculation may also rest on runs that weren't added for it."]}}